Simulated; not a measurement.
{"formula": "Sr5CaAl2O8F2", "space_group": "Fmm2", "property": "point defect", "of": {"defect": "Cl on O's site", "site": ["O", "16e", 0.1418, 0.1473, 0.8327]}, "method": {"name": "HSE06 supercell at one k-point, with the atoms held where r²SCAN left them after a search in PBEsol, and corrected for its size", "program": "VASP 6.6.1, with our DFT code for the band gap and the permittivities, and pydefect 0.10.1 for the correction"}, "notes": ["Charges from +1 to −1 were calculated, in a supercell of 72 atoms whose images lie 9.5 Å apart. There, at one mean-value k-point, away from Γ, VASP relaxed twelve defect structures with PBEsol, and then, with r²SCAN, the best at each charge that the defect held. A relaxation stops, often at its first step in the second functional, once it is predicted to gain under 4 meV more in the first or 8 meV in the second, and that gain is counted. One that runs out of steps may have up to 50 meV left. The size correction (after Kumagai and Oba) uses a static permittivity of 16.1 to 17.1 by axis. Of three sites it is on the one that is lowest at a charge of +1, by 0.01 and 0.37 eV in PBEsol. Its other charges were started only there, and on another site its levels may differ.", "Only the nearest neighbours are listed, so longer bonds may be left out.", "The remaining notes are on the crystal's structure and ground state.", "The gap in r²SCAN is typically 20 to 30% too narrow, by our tests."], "caution": "Some of these results are doubtful; see the notes after them.", "values": {"host_band_gap_eV": 5.99, "stable_charges": null, "transition_levels": [{"charges": "+1/-1", "above_valence_band_eV": null, "below_conduction_band_eV": null}]}, "structure": {"cell": {"a": 9.514, "b": 11.077, "c": 9.41}, "sites": [["Sr", "4a", 0, 0, 0], ["Sr", "8b", 0.25, 0.25, 0.0903], ["Sr", "8d", 0.1678, 0, 0.3359], ["Ca", "4a", 0, 0, 0.6623], ["Al", "8c", 0, 0.2497, 0.3366], ["O", "8c", 0, 0.1471, 0.4831], ["O", "8c", 0, 0.1466, 0.1934], ["O", "16e", 0.1418, 0.1473, 0.8327], ["F", "8d", 0.2441, 0, 0.5872]], "relaxed_in": "r²SCAN", "starting_structure": "a calculated one from the Materials Project"}, "ground_state": {"method": "r²SCAN", "program": "our DFT code", "energy_above_hull_meV_per_atom": 9, "magnetic_order": "none"}, "notes_on_the_results": {"notes": ["VASP then ran HSE06 on two of the defect's structures and on the perfect cell, with the atoms held. Those are the states that were stable in r²SCAN or might become so, and the hybrid hasn't tested any other charge. The valence-band top is the perfect cell's highest level, moved by r²SCAN's step from its k-point to the true top, and the gap of 6.0 eV is HSE06's by our DFT code.", "As the Fermi level rises through the gap, the defect's charge seems to go from +1 to −1. (+1/−1) isn't settled: at a charge of 0, the search for a trapped electron found only one that has at most a quarter of its orbital on any one atom, and whose depth this method can't give. Such a carrier can still be a small polaron that one atom shares with its neighbours. By r²SCAN or r²SCAN+rVV10, with the self-interaction taken out, most that we examined had over two thirds of their orbital on seven atoms. Whatever that state's energy, the charges +1 and −1 cross 5.65 eV above the valence-band top and 0.34 eV below the conduction-band bottom, so the donor level is at least that deep. The charge of −1 may not be stable at all, since the state at a charge of 0 may lie lower.", "Counting from the valence-band top, the study from r²SCAN's energies, in the same gap, has (+1/−1) unsettled at 5.66 eV. Not all of that study's levels are settled.", "At a charge of +1, it has 1 Al at 2.73 Å, 5 Sr at 2.75 to 3.23 Å, 4 O at 2.87 to 3.10 Å, 1 Ca at 3.10 Å and 2 F at 3.15 to 3.22 Å, where O had 1 Al at 1.77 Å, 4 Sr at 2.44 to 2.87 Å, 1 Ca at 2.66 Å, 4 O at 2.70 to 3.07 Å and 2 F at 2.99 to 3.09 Å, and lies 0.5 Å off the site, and one Al atom has moved 1.0 Å away from the defect's site. At a charge of −1, it has 1 Al at 2.40 Å, 4 Sr at 2.67 to 2.91 Å, 2 O at 2.88 to 2.91 Å and 1 Ca at 2.92 Å, where O had 1 Al at 1.77 Å, 4 Sr at 2.44 to 2.87 Å, 1 Ca at 2.66 Å and 2 O at 2.70 to 3.07 Å, and one O atom has moved 0.9 Å off its site.", "HSE06 often makes so wide a gap too narrow, by a few tenths of an eV or, in the widest, by over 2 eV, so levels may lie further from one edge or both than is given, and one just inside the true gap may be missed."], "on_the_method": {"known_error": "Twenty donors' levels were 0.13 eV from measured ones on average, but the eight deeper than 0.1 eV were 0.3 off and the worst 1.2."}}, "run_times": {"this_property": ["Our DFT code, r²SCAN single point (18 atoms, 36 k-points): 14 s on 4 vCPUs (Intel Xeon).", "Our DFT code, HSE06 single point with band energies (18 atoms, 3×3×3 k-mesh, bands at 2 k-points): 69 s on 16 vCPUs (Intel Xeon).", "Our DFT code, r²SCAN single point with band energies (18 atoms, 75 k-points, bands at 4 k-points): 16 s on 4 vCPUs (Intel Xeon).", "Our DFT code, r²SCAN DFPT Γ-point phonons, permittivity and Born charges with their ground state (18 atoms, 36 k-points, further k-points of its own for the field's response): 35 s on 16 vCPUs (AMD EPYC).", "pydefect, finite-size charge corrections, 19 runs: 2 to 5 s each on 4 vCPUs, summing to 54 s.", "Its runs, timed or not, include those on the perfect crystal, and the semilocal search for the defect's structures."]}}